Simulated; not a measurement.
{"formula": "YMgAl", "space_group": "Imma", "property": "Bader charges", "method": {"name": "r²SCAN, with Bader's analysis of the density", "program": "our DFT code", "known_error": "In our tests on over 100 crystals, our DFT code's and VASP's mean charges of an element differed by 0.01 e in the median, and by about 0.3 e at most, in perchlorates, where our DFT code's match a calculation with all the electrons."}, "notes": ["A Bader charge is not an oxidation state: in a salt it's usually smaller, and in an alloy it also counts how the atoms share the space.", "Our own script averages the atoms' charges, and gives any maximum of the density on a bond between two like atoms of a non-metal or metalloid to those atoms.", "Electrons between the atoms, as in an electride, count as an atom's unless the density has a maximum there."], "values": {"mean_charges_e": {"Y": 1.31, "Mg": 1.19, "Al": -2.5}, "mean_basin_volumes_Å3": {"Y": 19.7, "Mg": 9.1, "Al": 39.3}}, "structure": {"cell": {"a": 5.697, "b": 5.861, "c": 8.155}, "sites": [["Y", "4e", 0, 0.25, 0.6307], ["Mg", "4c", 0.25, 0.25, 0.25], ["Al", "4a", 0, 0, 0]], "relaxed_in": "r²SCAN", "starting_structure": "a calculated one from the Alexandria database"}, "ground_state": {"method": "r²SCAN", "program": "our DFT code", "energy_above_hull_meV_per_atom": 45, "magnetic_order": "none"}, "notes_on_the_results": {"notes": ["The remaining notes are on the crystal's structure and ground state.", "The crystal lies 45 meV per atom above another structure of this formula, one from the Materials Project in space group P-62m."]}, "run_times": {"this_property": ["Our DFT code, r²SCAN single point with Bader charges (6 atoms, 9×9×9 k-mesh): 26 s on 4 vCPUs (Intel Xeon)."]}}